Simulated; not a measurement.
{"formula": "Cu2ZrSb2O4Se2", "space_group": "I4/mmm", "property": "Bader charges", "method": {"name": "r²SCAN, with Bader's analysis of the density", "program": "our DFT code", "known_error": "In our tests on over 100 crystals, our DFT code's and VASP's mean charges of an element differed by 0.01 e in the median, and by about 0.3 e at most, in perchlorates, where our DFT code's match a calculation with all the electrons."}, "notes": ["A Bader charge is not an oxidation state: in a salt it's usually smaller, and in an alloy it also counts how the atoms share the space.", "Our own script averages the atoms' charges, and gives any maximum of the density on a bond between two like atoms of a non-metal or metalloid to those atoms.", "Electrons between the atoms, as in an electride, count as an atom's unless the density has a maximum there.", "The values leave out spin–orbit coupling.", "The remaining notes are on the crystal's structure and ground state.", "r²SCAN puts Cu's and Ag's filled d levels too high, so such a compound's gap is typically 0.8 to 1.5 eV too narrow, and can close."], "values": {"mean_charges_e": {"Cu": 0.37, "Zr": 2.69, "Sb": 1.76, "O": -1.33, "Se": -0.82}, "mean_basin_volumes_Å3": {"Cu": 12.4, "Zr": 10.2, "Sb": 16.8, "O": 11.9, "Se": 23.1}}, "structure": {"cell": {"a": 3.713, "c": 23.578}, "sites": [["Cu", "4d", 0, 0.5, 0.25], ["Zr", "2a", 0, 0, 0], ["Sb", "4e", 0, 0, 0.3941], ["O", "8g", 0, 0.5, 0.0534], ["Se", "4e", 0, 0, 0.1795]], "relaxed_in": "r²SCAN", "starting_structure": "a calculated one from the Alexandria database"}, "ground_state": {"method": "r²SCAN", "program": "our DFT code", "energy_above_hull_meV_per_atom": 101, "magnetic_order": "none"}, "run_times": {"this_property": ["Our DFT code, r²SCAN single point with Bader charges (11 atoms, 675 k-points): 27 s on 4 vCPUs (AMD EPYC)."]}}